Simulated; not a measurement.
{"formula": "GeO2", "space_group": "P4_2/mnm", "property": "the elastic constants, and the bulk, shear and Young's moduli, in HSE06", "method": {"name": "small strains in HSE06, starting from the crystal as relaxed in HSE06", "program": "dft", "run_in": "HSE06", "as_run": ["The DFT code strained the relaxed crystal in HSE06. Its stresses are corrected for a coarse k-mesh by runs of r²SCAN."], "by_quantity": ["bulk modulus: HSE06, Hill's mean"], "in_general": "The crystal is relaxed in HSE06, with D3 dispersion if its ground state is in HSE06+D3 or has layers, chains or molecules, and strained slightly along each independent direction, in its magnetic order. Each cell's atoms are relaxed on a coarse k-mesh, and r²SCAN's change of stress on a fine one corrects for that, except in magnetic, correlated or nearly gapless insulators. The moduli are Hill's means at 0 K. The DFT code relaxes the crystal and each strained cell's atoms, and gives the stresses. Our own scripts combine them and fit the constants."}, "notes": ["The DFT code strained the relaxed crystal in HSE06. Its stresses are corrected for a coarse k-mesh by runs of r²SCAN."], "values": {"bulk_modulus_in_HSE06_in_GPa": 254, "shear_modulus_in_HSE06_in_GPa": 150, "Young's_modulus_in_HSE06_in_GPa": 376}, "structure": {"cell": {"a": 4.408, "c": 2.862}, "sites": [["Ge", "2a", 0, 0, 0], ["O", "4f", 0.3064, 0.3064, 0]], "relaxed_in": "HSE06", "starting_structure": "a measured one from the Crystallography Open Database"}, "notes_on_the_results": {"notes": ["Elastic constants in GPa (atoms relaxed under strains of about 1%, x along a and y in the plane of a and b): C₁₁ = 330, C₁₂ = 182, C₁₃ = 184, C₃₃ = 603, C₄₄ = 158, C₆₆ = 262.", "A polycrystal, by Hill's mean: bulk modulus 254 GPa, shear modulus 150 GPa, Young's modulus 376 GPa, Poisson's ratio 0.25.", "Held at HSE06's lattice and not its own, and with its atoms relaxed, r²SCAN gives a bulk modulus of 256 GPa and a shear modulus of 149 GPa."]}, "run_times": {"this_calculation": ["r²SCAN relaxation in a fixed cell for the elastic constants, 5 runs (6 atoms, 320 k-points): from 5 s (3 steps) to 21 s (4 steps) on 4 vCPUs, summing to 57 s.", "HSE06 relaxation in a fixed cell for the elastic constants, 4 runs (6 atoms, 108 k-points): from 19 s (2 steps) to 43 s (3 steps) on 16 vCPUs, summing to 2.1 min.", "r²SCAN single point for the elastic constants, 8 runs (6 atoms): from 1 s (108 k-points) to 5 s (320 k-points) on 4 vCPUs, summing to 22 s.", "Together these used 39 vCPU-minutes."]}}